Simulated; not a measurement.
{"formula": "Mn4C", "space_group": "Pm-3m", "property": "relaxed structure and formation energy", "method": {"name": "r²SCAN", "program": "dft", "known_error": "On magnetic metals in our tests, it missed measured formation enthalpies by 0.08 eV per atom and volumes by 2% on average. Its competing phases and elements may have used any of our builds. Put on one zero, their energies agreed within 0.13 meV per atom in nine of ten, but about one magnetic run in fifty ended in another state."}, "notes": ["A learned potential took the relaxation's first steps, and DFT finished it. No distortion of lower symmetry was looked for, except any that an order of spins or orbitals brings, so the crystal may be unstable against one.", "The hull is built from a list of measured and predicted phases of these elements, in the same method. Most of those were relaxed by a learned potential and then loosely by DFT, which in a few left the potential's cell as it was.", "In our tests the cohesive energies of 22 transition metals missed by 0.4 eV per atom on average, and a compound carries its elements' errors in proportion.", "The states at the Fermi level are averaged over about 0.1 eV.", "A label such as Mn1 counts that element's sites, in the structure's order.", "Our list of phases has no other structure of this formula, so none was compared.", "r²SCAN can give a metal moments that are too large, or that the real one lacks, and can choose the wrong order.", "r²SCAN's large moments on Mn made several metals' volumes over 5% too large in our tests."], "structure": {"cell": {"a": 3.998}, "sites": [["Mn", "1a", 0, 0, 0], ["Mn", "3c", 0, 0.5, 0.5], ["C", "1b", 0.5, 0.5, 0.5]], "relaxed_in": "r²SCAN", "before_relaxation": {"source": "a calculated one from the Alexandria database", "space_group": "Pm-3m", "cell": {"a": 3.783}, "sites": [["Mn", "1a", 0, 0, 0], ["Mn", "3c", 0, 0.5, 0.5], ["C", "1b", 0.5, 0.5, 0.5]]}}, "values": {"formation_energy_eV_per_atom": -0.076, "energy_above_hull_meV_per_atom": 0, "cohesive_energy_eV_per_atom": 4.18, "band_gap_eV": 0.0, "states_at_fermi_level_per_eV_per_atom": 0.42, "unenhanced_sommerfeld_coefficient_mJ_per_K2_per_mol_of_atoms": 0.99, "density_g_per_cm3": 6.02, "volume_Å3_per_atom": 12.78, "magnetic_order": "ferrimagnetic", "kind_of_order_is_decided_in_this_method": true, "net_moment_μB_per_formula_unit": 5.51, "dimensions_of_bonding": 3, "is_polar": false, "nearest_neighbours_Å": {"Mn–C": 2.0, "Mn–Mn": 2.83}, "neighbours": {"Mn1": "12 Mn at 2.83 Å [cuboctahedron]", "Mn2": "2 C at 2.00 Å (180° apart) and 12 Mn at 2.83 Å", "C": "6 Mn at 2.00 Å [CMn₆ octahedron]"}, "lowest_mixture_of_other_formulas": [{"formula": "Mn2C", "space_group": "Pnnm", "share_of_atoms": 0.6, "formation_energy_eV_per_atom": -0.077, "structure_is_by_analogy": true}, {"formula": "Mn", "share_of_atoms": 0.4}], "energy_above_that_mixture_meV_per_atom": -29}, "notes_on_the_results": {"notes": ["The formation energy is relative to antiferromagnetic δ-Mn (lower in r²SCAN than its usual form) and graphite.", "The relaxed crystal is itself among the listed phases, one from our own calculations."]}, "run_times": {"relaxation_and_ground_state": ["The learned potential PET-OMat, first guess at the structure, which DFT may not use (5 atoms): 9 s on 4 vCPUs (Intel Xeon).", "r²SCAN single point, 20 runs (spin-polarised): from 4 s (5 atoms, 500 k-points, light settings) to 25 s (10 atoms, 432 k-points, light settings) on 4 vCPUs, summing to 2.6 min.", "r²SCAN relaxation, 2 runs (5 atoms, 686 k-points, spin-polarised, 8 steps): 6 to 12 s each on 4 vCPUs.", "r²SCAN relaxation (10 atoms, 294 k-points, spin-polarised, 7 steps): 17 s on 16 vCPUs (Intel Xeon).", "r²SCAN single point with band energies (5 atoms, 1,372 k-points, bands at 140 k-points, spin-polarised): 18 s on 4 vCPUs (Intel Xeon).", "Together these used 18 vCPU-minutes."]}}